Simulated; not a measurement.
{"formula": "CrNbVO6", "space_group": "P4_2nm", "property": "infrared spectrum", "method": {"name": "r²SCAN+U (U = 1 eV on Cr and 1 eV on V), from the harmonic vibrations at Γ and the Born charges, with those charges from Berry phases, and with the electronic permittivity in HSE06", "program": "dft", "known_error": "In our tests of r²SCAN on 200 measured infrared and Raman lines of 41 crystals, half of the frequencies were within 1.6% and nine in ten within 7%, soft ones worst, but no intensity was compared with a measurement; none of those tests was on a magnet."}, "notes": ["In our tests HSE06's electronic permittivity was 5% below the measured one in MnO, and 7 to 25% below PBEsol+U's in four oxides.", "By symmetry, the optical modes are 3B1 + 9B2, seen in Raman spectra alone; 8A1 + 14E, seen in both Raman and infrared spectra; and 3A2, seen in neither.", "Only a few kinds of bond are examined in naming a mode's motion, so it may also stretch others.", "The lines are at their harmonic, transverse frequencies, and a negative one is imaginary. Stability away from Γ wasn't calculated. Intensities are areas, averaged over directions and for a mole of the formula as it's written. A relative one has the largest as 100, and is null where symmetry forbids the line. Brackets give the direction of the field that is absorbed. Only the main shares of the kinetic energy are given.", "The remaining notes are on the crystal's structure and ground state.", "In our tests on oxides, the gap in r²SCAN with a U missed measured ones by 0.5 eV on average, and was about as often too wide as too narrow.", "r²SCAN+U can choose the wrong magnetic order, or give one to a crystal that really has none."], "caution": "Some of these results are doubtful; see the notes after them.", "values": {"infrared_active_lines": 22, "strongest_line_cm-1": null, "as_calculated_for_the_unstable_structure": {"strongest_line_cm-1": 244, "its_intensity_km_per_mol": 3702, "total_intensity_km_per_mol": 17696, "highest_polar_longitudinal_frequency_cm-1": 826, "lines": [{"frequency_cm-1": -87, "symmetry": "E (⊥ c)", "relative_intensity": 37, "raman_active": true, "kinetic_energy": "Nb 57%, V 32%"}, {"frequency_cm-1": 149, "symmetry": "B1", "relative_intensity": null, "raman_active": true, "kinetic_energy": "O 100%"}, {"frequency_cm-1": 175, "symmetry": "B2", "relative_intensity": null, "raman_active": true, "kinetic_energy": "Nb 52%, V 23%, Cr 18%"}, {"frequency_cm-1": 182, "symmetry": "E (⊥ c)", "relative_intensity": 73, "raman_active": true, "kinetic_energy": "O 28%, Nb 27%, Cr 26%"}, {"frequency_cm-1": 196, "symmetry": "E (⊥ c)", "relative_intensity": 51, "raman_active": true, "kinetic_energy": "O 33%, Cr 24%, V 22%"}, {"frequency_cm-1": 223, "symmetry": "A2", "relative_intensity": null, "raman_active": false, "kinetic_energy": "O 100%"}, {"frequency_cm-1": 244, "symmetry": "A1 (∥ c)", "relative_intensity": 100, "raman_active": true, "kinetic_energy": "Nb 49%, O 47%", "motion": "stretches Nb–O"}, {"frequency_cm-1": 260, "symmetry": "A2", "relative_intensity": null, "raman_active": false, "kinetic_energy": "O 100%"}, {"frequency_cm-1": 273, "symmetry": "E (⊥ c)", "relative_intensity": 1, "raman_active": true, "kinetic_energy": "O 90%"}, {"frequency_cm-1": 275, "symmetry": "B2", "relative_intensity": null, "raman_active": true, "kinetic_energy": "Nb 33%, O 25%, Cr 24%"}, {"frequency_cm-1": 282, "symmetry": "E (⊥ c)", "relative_intensity": 16, "raman_active": true, "kinetic_energy": "V 47%, O 28%, Nb 22%"}, {"frequency_cm-1": 316, "symmetry": "E (⊥ c)", "relative_intensity": 10, "raman_active": true, "kinetic_energy": "O 49%, Cr 29%, V 18%"}, {"frequency_cm-1": 345, "symmetry": "E (⊥ c)", "relative_intensity": 4, "raman_active": true, "kinetic_energy": "O 42%, Cr 33%"}, {"frequency_cm-1": 350, "symmetry": "B2", "relative_intensity": null, "raman_active": true, "kinetic_energy": "Cr 40%, V 33%, O 27%"}, {"frequency_cm-1": 350, "symmetry": "A1 (∥ c)", "relative_intensity": 31, "raman_active": true, "kinetic_energy": "V 66%, O 18%, Nb 15%", "motion": "stretches V–O"}, {"frequency_cm-1": 356, "symmetry": "E (⊥ c)", "relative_intensity": 11, "raman_active": true, "kinetic_energy": "O 59%, Cr 28%"}, {"frequency_cm-1": 369, "symmetry": "B1", "relative_intensity": null, "raman_active": true, "kinetic_energy": "O 100%"}, {"frequency_cm-1": 388, "symmetry": "A1 (∥ c)", "relative_intensity": 15, "raman_active": true, "kinetic_energy": "Cr 78%"}, {"frequency_cm-1": 390, "symmetry": "B1", "relative_intensity": null, "raman_active": true, "kinetic_energy": "O 100%"}, {"frequency_cm-1": 417, "symmetry": "E (⊥ c)", "relative_intensity": 9, "raman_active": true, "kinetic_energy": "O 71%, Cr 17%"}, {"frequency_cm-1": 433, "symmetry": "A2", "relative_intensity": null, "raman_active": false, "kinetic_energy": "O 100%"}, {"frequency_cm-1": 453, "symmetry": "E (⊥ c)", "relative_intensity": 0, "raman_active": true, "kinetic_energy": "O 90%"}, {"frequency_cm-1": 455, "symmetry": "B2", "relative_intensity": null, "raman_active": true, "kinetic_energy": "O 94%"}, {"frequency_cm-1": 469, "symmetry": "E (⊥ c)", "relative_intensity": 30, "raman_active": true, "kinetic_energy": "O 89%"}, {"frequency_cm-1": 493, "symmetry": "E (⊥ c)", "relative_intensity": 2, "raman_active": true, "kinetic_energy": "O 96%"}, {"frequency_cm-1": 499, "symmetry": "A1 (∥ c)", "relative_intensity": 2, "raman_active": true, "kinetic_energy": "O 94%", "motion": "stretches V–O"}, {"frequency_cm-1": 519, "symmetry": "B2", "relative_intensity": null, "raman_active": true, "kinetic_energy": "O 97%", "motion": "stretches V–O and Nb–O"}, {"frequency_cm-1": 523, "symmetry": "E (⊥ c)", "relative_intensity": 54, "raman_active": true, "kinetic_energy": "O 93%", "motion": "stretches Nb–O"}, {"frequency_cm-1": 524, "symmetry": "A1 (∥ c)", "relative_intensity": 0, "raman_active": true, "kinetic_energy": "O 100%"}, {"frequency_cm-1": 578, "symmetry": "B2", "relative_intensity": null, "raman_active": true, "kinetic_energy": "O 90%"}, {"frequency_cm-1": 594, "symmetry": "A1 (∥ c)", "relative_intensity": 0, "raman_active": true, "kinetic_energy": "O 98%"}, {"frequency_cm-1": 601, "symmetry": "E (⊥ c)", "relative_intensity": 28, "raman_active": true, "kinetic_energy": "O 90%", "motion": "stretches Nb–O"}, {"frequency_cm-1": 642, "symmetry": "B2", "relative_intensity": null, "raman_active": true, "kinetic_energy": "O 76%, V 16%", "motion": "stretches V–O"}, {"frequency_cm-1": 688, "symmetry": "A1 (∥ c)", "relative_intensity": 4, "raman_active": true, "kinetic_energy": "O 98%", "motion": "stretches Nb–O and V–O"}, {"frequency_cm-1": 728, "symmetry": "B2", "relative_intensity": null, "raman_active": true, "kinetic_energy": "O 85%", "motion": "stretches Nb–O"}, {"frequency_cm-1": 794, "symmetry": "A1 (∥ c)", "relative_intensity": 0, "raman_active": true, "kinetic_energy": "O 99%", "motion": "stretches Nb–O"}, {"frequency_cm-1": 819, "symmetry": "B2", "relative_intensity": null, "raman_active": true, "kinetic_energy": "O 98%", "motion": "stretches Nb–O"}]}}, "structure": {"cell": {"a": 4.583, "c": 8.994}, "sites": [["Cr", "2a", 0, 0, 0], ["Nb", "2a", 0, 0, 0.3363], ["V", "2a", 0, 0, 0.6684], ["O", "4c", 0.1927, 0.1927, 0.8305], ["O", "4c", 0.1971, 0.1971, 0.4987], ["O", "4c", 0.2053, 0.2053, 0.1662]], "relaxed_in": "r²SCAN+U (U = 1 eV on Cr and 1 eV on V)", "starting_structure": "a calculated one from the Alexandria database"}, "ground_state": {"method": "r²SCAN+U", "program": "dft", "energy_above_hull_meV_per_atom": 9, "magnetic_order": "ferromagnetic"}, "notes_on_the_results": {"notes": ["No line or strength counts as a value, since the structure is unstable.", "The Born charges, as means over directions and each element's atoms, are 3.46 for Cr, 8.14 for Nb, 6.32 for V and −2.99 for O. A line's dipole needn't follow from the mean Born charges, since their principal values run from 4.38 to 8.16 for V and from −5.56 to −1.13 for O.", "An imaginary frequency means that in r²SCAN+U the crystal would distort along that vibration. Moving the atoms along the vibration at 87i cm⁻¹ would lower the space group to Cm or Pc, or further, depending on how its components are combined."]}, "run_times": {"this_property": ["r²SCAN+U finite-difference Γ-point phonons with their ground state (18 atoms, 128 k-points, spin-polarised): 6.8 min on 16 vCPUs (Intel Xeon).", "r²SCAN+U single point with Berry-phase polarisation, 22 runs (18 atoms, 320 k-points, spin-polarised): 27 s to 2.5 min each on 16 vCPUs (Intel Xeon), summing to 24 min.", "HSE06 single point (18 atoms, 75 k-points, spin-polarised): 3.0 min on 16 vCPUs (Intel Xeon).", "HSE06 DFPT permittivity and Born charges with their ground state (18 atoms, 75 k-points, further k-points of its own for the field's response, spin-polarised): 6.8 min on 32 vCPUs (Intel Xeon).", "Together these used 13 vCPU-hours."]}}